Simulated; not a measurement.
{"formula": "Ta6Ru5Rh", "space_group": "C2/m", "property": "Bader charges", "method": {"name": "r²SCAN, with Bader's analysis of the density", "program": "our DFT code", "known_error": "In our tests on over 100 crystals, our DFT code's and VASP's mean charges of an element differed by 0.01 e in the median, and by about 0.3 e at most, in perchlorates, where our DFT code's match a calculation with all the electrons."}, "notes": ["Sites are numbered by element in the order of the structure's list, and are given only where an element's atoms differ by 0.05 e or more.", "A Bader charge is not an oxidation state: in a salt it's usually smaller, and in an alloy it also counts how the atoms share the space.", "Our own script averages the atoms' charges, and gives any maximum of the density on a bond between two like atoms of a non-metal or metalloid to those atoms.", "Electrons between the atoms, as in an electride, count as an atom's unless the density has a maximum there.", "The values leave out spin–orbit coupling."], "structure": {"cell": {"a": 14.348, "b": 4.31, "c": 6.999, "beta": 119.21}, "sites": [["Ta", "4i", 0.159, 0, 0.912], ["Ta", "4i", 0.1805, 0, 0.4307], ["Ta", "4i", 0.4758, 0, 0.7314], ["Ru", "2a", 0, 0, 0], ["Ru", "4i", 0.3328, 0, 0.8647], ["Ru", "4i", 0.3367, 0, 0.3038], ["Rh", "2c", 0, 0, 0.5]], "relaxed_in": "r²SCAN", "starting_structure": "a calculated one from the Alexandria database"}, "values": {"mean_charges_e": {"Ta": 1.16, "Ru": -1.16, "Rh": -1.19}, "charges_of_unlike_sites_e": {"Ta1": 1.33, "Ta2": 0.94, "Ta3": 1.22, "Ru1": -1.2, "Ru2": -1.16, "Ru3": -1.13}, "mean_basin_volumes_Å3": {"Ta": 13.6, "Ru": 17.9, "Rh": 18.2}}, "ground_state": {"method": "r²SCAN", "program": "our DFT code", "energy_above_hull_meV_per_atom": 16, "magnetic_order": "none"}, "run_times": {"this_property": ["Our DFT code, r²SCAN single point with Bader charges (12 atoms, 480 k-points): 21 s on 16 vCPUs (AMD EPYC)."]}}